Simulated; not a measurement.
{"formula": "Na3PaNp2Se6", "space_group": "C2/m", "property": "band gap", "method": {"name": "HSE06, without phonons or spin–orbit coupling", "program": "dft", "known_error": "In our tests HSE06 left no gap in two magnets that are measured to have one of about 1 eV or more."}, "notes": ["The calculation keeps the crystal's symmetry, so it could miss a gap that needs orbitals or charges to order, or atoms to pair.", "The remaining notes are on the crystal's structure and ground state.", "Few compounds of Pa have been made, so a missing competing phase is likelier than usual.", "A partly filled 5f shell has several states in r²SCAN, and a calculation can end in one that is up to 0.1 eV per atom above the lowest, with another gap and another ranking of the magnetic orders.", "The ground state's moments on protactinium and neptunium are the spins alone, without the orbital moments that spin–orbit coupling brings. The real moments on protactinium and neptunium, and their order, may be quite different, or they may vanish.", "r²SCAN puts the filled 5f levels of protactinium and neptunium too high and the empty ones too low, which can close a gap, and then makes its magnetic order unreliable.", "r²SCAN+rVV10 can give a metal moments that are too large, or that the real one lacks, and can choose the wrong order."], "caution": "Some of these results are doubtful; see the notes after them.", "structure": {"cell": {"a": 7.245, "b": 12.57, "c": 7.326, "beta": 109.19}, "sites": [["Na", "2a", 0, 0, 0], ["Na", "4g", 0, 0.3318, 0], ["Pa", "2d", 0, 0.5, 0.5], ["Np", "4h", 0, 0.1652, 0.5], ["Se", "4i", 0.2542, 0, 0.7418], ["Se", "8j", 0.2439, 0.335, 0.7407]], "relaxed_in": "r²SCAN+rVV10", "starting_structure": "a calculated one from the Alexandria database"}, "values": {"band_gap_eV": 0.0}, "ground_state": {"method": "r²SCAN+rVV10", "program": "dft", "energy_above_hull_meV_per_atom": 17, "band_gap_eV": 0.0, "band_gap_with_spin_orbit_eV": 0.0, "magnetic_order": "ferromagnetic"}, "notes_on_the_results": {"notes": ["It isn't counted as a half-metal in HSE06: the minority spin has a gap of 3.28 eV, but the Fermi level lies at or beyond its upper edge.", "HSE06's state is the lower of two that were found with the d or f orbitals filled differently, by 13 meV per atom."]}, "run_times": {"this_property": ["HSE06 single point with band energies (12 atoms, 60 k-points, bands at 9 k-points, spin-polarised): 29 min on 16 vCPUs (AMD EPYC).", "HSE06 single point with band energies (12 atoms, 60 k-points, bands at 9 k-points, spin-polarised): 12 min on 32 vCPUs (Intel Xeon).", "PBEsol+U single point, 4 runs (12 atoms, 8 k-points, spin-polarised): 23 s to 4.0 min each on 4 vCPUs (Intel Xeon), summing to 7.0 min.", "PBEsol+U search for the lowest filling of the orbitals (12 atoms, 8 k-points, spin-polarised, light settings): 67 s on 4 vCPUs (Intel Xeon).", "Together these used 15 vCPU-hours."]}}